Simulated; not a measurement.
{"formula": "MgGaAlSe4", "space_group": "I-4", "property": "Seebeck coefficient against doping and temperature", "of": {"carriers": "electrons"}, "method": {"name": "Boltzmann equation at a constant relaxation time, on r²SCAN's bands with spin–orbit coupling and without rVV10", "program": "The DFT code and BoltzTraP2 26.3.1", "known_error": "In our only tests with gaps over 1 eV in r²SCAN, on three oxides and TiCoSb, whose gaps reach 2.2 eV, it fell short of all 14 measured coefficients, typically by a third."}, "notes": ["BoltzTraP2 interpolated the bands from 246 k-points that symmetry leaves distinct, and misses further points near the edges by about 1 meV.", "Each mass is that of one parabolic band with as many electrons and the same conductivity or Seebeck coefficient.", "The values without an axis are for grains of all orientations side by side.", "While one sign of carrier conducts, the coefficient depends on how the relaxation time changes with energy, and not on its length. The second set of values has scattering in proportion to the density of states, which in doped crystals missed measurements by more, nearly always falling short, and sometimes had the wrong sign.", "Doping only moves the Fermi level in the static crystal's bands, which is crude at 10²¹ per cm³. Phonon drag and polarons are left out, and whether the crystal can be so doped or so heated isn't calculated.", "The remaining notes are on the crystal's structure and ground state.", "The gap in r²SCAN+rVV10 is typically 20 to 30% too narrow, by our tests."], "values": {"net_doping_per_cm3": [1e+18, 1e+19, 1e+20, 1e+21], "seebeck_coefficient_microvolt_per_K": {"300 K": [-322, -149, -91, -46], "600 K": [-481, -297, -174, -89], "900 K": [-608, -415, -248, -126]}, "seebeck_coefficient_with_scattering_by_density_of_states_microvolt_per_K": {"300 K": [-261, -88, 35, 7], "600 K": [-362, -171, -14, 11], "900 K": [-450, -255, -78, 6]}, "seebeck_coefficient_by_axis_microvolt_per_K": {"a": {"300 K": [-322, -149, -90, -52], "600 K": [-482, -298, -178, -99], "900 K": [-615, -422, -257, -136]}, "c": {"300 K": [-322, -150, -94, -27], "600 K": [-479, -294, -165, -56], "900 K": [-590, -395, -225, -89]}}, "conductivity_over_relaxation_time_1e18_per_ohm_m_s": {"300 K": [0.1, 0.99, 6.3, 34], "600 K": [0.075, 0.71, 5.3, 31], "900 K": [0.049, 0.48, 4.2, 27]}, "conductivity_over_relaxation_time_by_axis_1e18_per_ohm_m_s": {"a": {"300 K": [0.11, 1.1, 6.7, 39], "600 K": [0.081, 0.77, 5.7, 36], "900 K": [0.054, 0.53, 4.6, 32]}, "c": {"300 K": [0.087, 0.82, 5.5, 25], "600 K": [0.062, 0.59, 4.4, 21], "900 K": [0.039, 0.38, 3.2, 18]}}, "fermi_level_above_the_conduction_band_bottom_eV": {"300 K": [-0.03, 0.05, 0.18, 0.36], "600 K": [-0.14, -0.01, 0.14, 0.34], "900 K": [-0.3, -0.12, 0.07, 0.31]}, "conductivity_mass_in_electron_masses": {"300 K": [0.27, 0.29, 0.45, 0.82], "600 K": [0.38, 0.4, 0.53, 0.91], "900 K": [0.57, 0.59, 0.68, 1.0]}, "seebeck_mass_in_electron_masses": {"300 K": [0.26, 0.28, 0.69, 1.5], "600 K": [0.46, 0.5, 0.83, 1.6], "900 K": [0.81, 0.84, 1.0, 1.6]}, "highest_power_factor_over_relaxation_time_1e10_W_per_m_K2_s": {"300 K": 8.0, "600 K": 25, "900 K": 43}, "doping_at_that_power_factor_per_cm3": {"300 K": 4e+20, "600 K": 7e+20, "900 K": 9e+20}, "seebeck_coefficient_at_that_power_factor_microvolt_per_K": {"300 K": -65, "600 K": -104, "900 K": -131}, "with_a_coefficient_of_at_least_100_microvolt_per_K": {"highest_power_factor_over_relaxation_time_1e10_W_per_m_K2_s": {"300 K": 3.0}, "doping_at_that_power_factor_per_cm3": {"300 K": 4e+19}, "seebeck_coefficient_at_that_power_factor_microvolt_per_K": {"300 K": -100}}, "gap_of_these_bands_eV": 2.86}, "structure": {"cell": {"a": 5.734, "c": 10.713}, "sites": [["Mg", "2a", 0, 0, 0], ["Ga", "2c", 0, 0.5, 0.25], ["Al", "2b", 0, 0, 0.5], ["Se", "8g", 0.2318, 0.2414, 0.6338]], "relaxed_in": "r²SCAN+rVV10", "starting_structure": "a calculated one from the Open Quantum Materials Database"}, "ground_state": {"method": "r²SCAN+rVV10", "program": "dft", "energy_above_hull_meV_per_atom": 1, "magnetic_order": "none"}, "notes_on_the_results": {"notes": ["The bands have a gap of 2.86 eV, against a gap of 2.96 eV without spin–orbit coupling.", "Within 0.3 eV of their bottom, the conduction bands have minima at Γ (one valley), at the zone-boundary point k = (0, 0, 1) (one valley, 0.15 eV higher) and at the zone-boundary point k = (0.5, 0.5, 0) (2 valleys, 0.21 eV higher). Here k is in the reciprocal axes of the conventional cell. Valleys with a barrier of under 15 meV between them count as one.", "The highest power factor is sought among the dopings of 10¹⁷ to 10²¹ per cm³ that give the coefficient the carriers' own sign, and leave the Fermi level within 0.5 eV of the gap. At 300 K its coefficient is under 100 μV/K in size, so the carriers' own conduction of heat would leave a poor thermoelectric."]}, "run_times": {"this_property": ["r²SCAN single point, 2 runs (7 atoms): 10 s (4×4×4 k-mesh) and 15 s (245 k-points) on 4 vCPUs (AMD EPYC).", "r²SCAN single point with band energies, 2 runs (7 atoms, 4×4×4 k-mesh): 8 s (bands at 3 k-points) and 18 s (bands at 62 k-points) on 4 vCPUs (AMD EPYC).", "r²SCAN+SOC single point with band energies, 3 runs (7 atoms, 4×4×4 k-mesh): from 16 s (bands at 131 k-points) to 32 s (bands at 112 k-points) on 16 vCPUs, summing to 65 s.", "BoltzTraP2, band interpolation and Boltzmann transport (7 atoms, 14 bands, 246 irreducible k-points): 7 s on 4 vCPUs (Intel Xeon).", "BoltzTraP2, band interpolation and search for valleys (7 atoms, 14 bands, 246 irreducible k-points): 3 s on 4 vCPUs (Intel Xeon).", "Together these used 21 vCPU-minutes."]}}